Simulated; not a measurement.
{"material": "amorphous In₄₀Sn₃₁Si₂₉ oxide", "family": "amorphous oxide semiconductors", "design": {"base": "Sn", "second": "In", "second_percent": 40, "third": "Si", "third_percent": 29, "fourth": null, "fourth_percent": 0}, "nominal_atomic_percent": {"In": 14.29, "O": 64.29, "Si": 10.36, "Sn": 11.07}, "method": "One cell of this glass, which learned potentials quenched from the melt and DFT then relaxed. One cell's values scatter about the glass's. Springs kept the hot anions from pairing. So fast a quench leaves more disorder than a real glass has, and the composition may really crystallise or unmix. VASP then calculated the cells in r²SCAN+rVV10 at one k-point, without spin. A cell counts as relaxed if no force is over 0.15 eV/Å. A learned potential proposes how the ions follow a strain or a field, and directions in which it slides are pinned. That can leave one cell's modulus a fifth too high. The moduli are Voigt's averages, an upper bound. Neighbours are counted within 1.32 times the cation's usual distance to its three nearest anions, and their means are over the cations. The mean bond length averages each kind of bond's median. The formation energy is from the elements' crystals and molecules, whose runs had their own cutoff and k-meshes, with no correction. The electrons' responses are plain r²SCAN's. The spectrum is of independent electrons on a finer mesh, with the empty bands raised by HSE06's shift. Tauc's line is fitted where α is 30,000 to 200,000 per cm, and no gap is given where it ends well below the cells' lowest transitions. The index is at 633 nm, from ε∞ in a finite field, with that spectrum's dispersion.", "check_against_measurements": {"summary": "Against measurements on dense films and bulk glasses of oxides and oxynitrides, this method's mean error, and its root-mean-square error in a change, were: density 1% low and 5% (45 cases); Young's modulus 18% low and 21% (29 cases); index 1% high and 3% (34 cases); dielectric constant κ 3% low and 37% (76 cases); Tauc gap 13% low and 23% (31 cases, and 1 with no value). Over amorphous materials of all sorts, they were 1% high and 2% for 50 bond lengths, and 1% high and 13% for 53 coordination numbers. No formation energy or thermal conductivity was compared.", "properties": {"density": {"bar": "met", "least_change_taken_as_resolved": "12%"}, "Young's modulus": {"bar": "missed, with an error in a change of 21% (23% among films), against a bar of 11% and 64% for predicting no change", "least_change_taken_as_resolved": "26%"}, "refractive index": {"bar": "missed, with an error in a change of 4.1% among films, against a bar of 3.5% and 19% for predicting no change", "least_change_taken_as_resolved": "7%"}, "dielectric constant κ": {"bar": "missed, with an error in a change of 37% (45% among films), against a bar of 15% and 90% for predicting no change", "least_change_taken_as_resolved": "57%"}, "mean bond length": {"bar": "missed, with an error in a change of 2.7% among films, against a bar of 2% and 22% for predicting no change", "least_change_taken_as_resolved": "4%"}, "mean coordination number": {"bar": "missed, with an error in a change of 13% (15% among films), against a bar of 10% and 69% for predicting no change", "least_change_taken_as_resolved": "17%"}}}, "atoms_in_the_cell": {"In": 14, "O": 63, "Si": 10, "Sn": 11}, "density_g_per_cm3": 5.495, "youngs_modulus_gpa": 95.642, "mean_coordination": 5.143, "mean_bond_length_angstrom": 1.999, "formation_energy_ev_per_atom": -2.106, "bulk_modulus_gpa": 88.287, "shear_modulus_gpa": 36.243, "failures": [], "structure_from_the_learned_potential": {"cubic_cell_side_angstrom": 10.841, "positions_angstrom": {"In": [[10.035, 1.743, 3.193], [6.604, 6.602, 0.694], [3.433, 9.391, 10.214], [3.327, 4.363, 0.607], [10.129, 1.973, 7.065], [1.979, 7.99, 7.513], [5.336, 0.482, 4.144], [0.045, 5.36, 2.129], [8.622, 9.868, 4.625], [6.239, 1.655, 0.309], [6.571, 6.534, 5.499], [7.507, 2.199, 5.167], [9.974, 6.534, 5.071], [1.722, 0.634, 4.907]], "O": [[1.683, 4.191, 10.008], [6.739, 4.958, 4.027], [1.897, 9.491, 5.54], [0.511, 5.078, 4.213], [1.696, 9.72, 8.726], [5.587, 7.036, 2.448], [9.103, 5.856, 3.221], [2.133, 1.404, 9.441], [2.888, 4.009, 5.067], [8.494, 6.084, 6.337], [1.087, 0.897, 6.95], [9.933, 5.977, 0.319], [2.13, 10.399, 0.953], [9.786, 4.556, 8.797], [8.596, 0.695, 8.153], [10.21, 9.754, 10.42], [4.845, 9.294, 3.981], [0.816, 2.522, 4.424], [3.604, 0.379, 7.695], [3.899, 8.296, 8.423], [8.134, 2.421, 10.706], [10.478, 2.02, 9.246], [7.195, 8.107, 4.224], [10.415, 3.584, 1.131], [7.553, 4.791, 1.454], [8.468, 8.928, 6.461], [5.483, 2.6, 4.719], [4.729, 5.801, 8.862], [6.808, 9.768, 8.397], [5.295, 1.371, 2.086], [8.562, 3.207, 3.417], [5.722, 7.841, 10.181], [6.223, 4.691, 6.84], [10.398, 8.482, 4.261], [6.554, 0.667, 6.345], [6.34, 7.482, 7.529], [9.514, 1.019, 5.221], [4.596, 4.435, 2.144], [0.574, 8.026, 1.165], [0.497, 0.092, 3.269], [3.269, 7.893, 0.747], [8.619, 7.731, 8.782], [0.57, 7.042, 8.913], [4.562, 5.899, 5.341], [4.36, 0.378, 10.614], [2.288, 2.562, 1.318], [1.045, 7.191, 5.779], [8.492, 3.182, 6.728], [7.629, 10.718, 0.179], [9.123, 9.895, 2.257], [2.449, 5.871, 7.502], [6.185, 1.463, 8.878], [0.607, 3.922, 6.64], [6.482, 9.418, 1.997], [3.543, 3.176, 7.639], [10.465, 1.091, 0.945], [7.398, 5.169, 9.693], [2.006, 7.985, 3.272], [1.993, 5.844, 1.652], [3.306, 0.874, 3.665], [4.683, 3.064, 10.477], [7.402, 0.525, 3.804], [8.253, 8.039, 0.643]], "Si": [[1.281, 3.934, 5.098], [5.928, 8.428, 3.182], [7.89, 9.51, 1.259], [2.08, 7.487, 1.703], [2.047, 0.358, 8.146], [7.673, 8.532, 7.774], [6.974, 0.449, 7.861], [7.971, 4.687, 3.037], [1.172, 8.374, 4.63], [5.179, 7.333, 8.769]], "Sn": [[4.681, 4.28, 4.046], [7.959, 4.794, 7.785], [9.963, 7.732, 10.215], [0.884, 2.44, 10.75], [0.87, 5.069, 8.388], [8.878, 4.289, 10.729], [4.203, 4.907, 7.137], [4.195, 1.874, 8.939], [0.216, 10.023, 1.514], [3.421, 0.926, 1.648], [9.191, 0.728, 10.094]]}}, "structure_relaxed_by_dft": {"cubic_cell_side_angstrom": 10.829, "positions_angstrom": {"In": [[10.026, 1.742, 3.208], [6.575, 6.582, 0.704], [3.446, 9.385, 10.214], [3.343, 4.394, 0.557], [10.119, 1.972, 7.064], [1.981, 7.996, 7.501], [5.34, 0.488, 4.141], [0.044, 5.349, 2.124], [8.629, 9.863, 4.606], [6.235, 1.659, 0.309], [6.56, 6.546, 5.482], [7.496, 2.219, 5.161], [9.954, 6.52, 5.065], [1.72, 0.619, 4.917]], "O": [[1.674, 4.197, 9.985], [6.731, 4.958, 4.026], [1.917, 9.458, 5.548], [0.521, 5.075, 4.196], [1.695, 9.706, 8.748], [5.553, 7.025, 2.457], [9.092, 5.861, 3.216], [2.14, 1.406, 9.44], [2.898, 4.009, 5.061], [8.471, 6.068, 6.331], [1.077, 0.876, 6.951], [9.922, 5.972, 0.321], [2.138, 10.389, 0.972], [9.772, 4.56, 8.783], [8.596, 0.67, 8.145], [10.187, 9.743, 10.414], [4.832, 9.287, 4.001], [0.831, 2.516, 4.41], [3.597, 0.373, 7.68], [3.895, 8.292, 8.409], [8.129, 2.423, 10.68], [10.472, 2.015, 9.234], [7.19, 8.106, 4.205], [10.406, 3.574, 1.124], [7.55, 4.779, 1.451], [8.451, 8.909, 6.44], [5.467, 2.609, 4.713], [4.704, 5.783, 8.87], [6.792, 9.749, 8.38], [5.297, 1.379, 2.093], [8.566, 3.218, 3.429], [5.703, 7.84, 10.179], [6.202, 4.667, 6.837], [10.392, 8.471, 4.252], [6.551, 0.662, 6.326], [6.328, 7.459, 7.526], [9.515, 1.019, 5.225], [4.602, 4.438, 2.113], [0.578, 8.017, 1.168], [0.49, 0.073, 3.287], [3.273, 7.876, 0.743], [8.604, 7.707, 8.772], [0.562, 7.046, 8.896], [4.552, 5.916, 5.329], [4.37, 0.385, 10.602], [2.311, 2.58, 1.301], [1.024, 7.17, 5.786], [8.473, 3.167, 6.743], [7.615, 10.713, 0.187], [9.108, 9.864, 2.255], [2.453, 5.877, 7.489], [6.19, 1.465, 8.853], [0.605, 3.923, 6.626], [6.454, 9.405, 1.99], [3.522, 3.175, 7.638], [10.463, 1.089, 0.952], [7.371, 5.163, 9.685], [2.01, 7.951, 3.277], [1.992, 5.824, 1.63], [3.3, 0.863, 3.669], [4.695, 3.074, 10.445], [7.409, 0.542, 3.791], [8.226, 8.021, 0.636]], "Si": [[1.288, 3.933, 5.087], [5.904, 8.422, 3.183], [7.867, 9.492, 1.257], [2.083, 7.467, 1.703], [2.042, 0.353, 8.153], [7.662, 8.511, 7.761], [6.974, 0.441, 7.843], [7.964, 4.689, 3.035], [1.175, 8.348, 4.632], [5.165, 7.318, 8.765]], "Sn": [[4.68, 4.297, 4.022], [7.935, 4.786, 7.781], [9.949, 7.726, 10.206], [0.889, 2.447, 10.739], [0.869, 5.079, 8.368], [8.871, 4.29, 10.709], [4.19, 4.9, 7.118], [4.201, 1.869, 8.916], [0.22, 10.01, 1.523], [3.42, 0.943, 1.657], [9.184, 0.728, 10.088]]}}, "run_times": ["melt and quench on the learned potential PET-MAD-S 1.6 (with VASP's single points, to correct its pressure), 6 runs (98 to 101 atoms): 2,118 to 4,241 s each on 16 vCPUs (AMD EPYC, Intel Xeon).", "r²SCAN+rVV10 relaxation in VASP, 6 runs (98 to 101 atoms): 735 to 4,054 s each on 16 vCPUs (AMD EPYC, Intel Xeon).", "r²SCAN response to a field in VASP, 4 runs (98 to 101 atoms): 2,206 to 3,645 s each on 16 vCPUs (AMD EPYC).", "r²SCAN+rVV10 force constants in VASP, 4 runs (98 to 101 atoms): 795 to 1,147 s each on 16 vCPUs (AMD EPYC, Intel Xeon).", "r²SCAN+rVV10 elastic constants in VASP, 6 runs (98 to 101 atoms): 1,295 to 1,749 s each on 16 vCPUs (AMD EPYC, Intel Xeon).", "HSE06 levels in VASP, 4 runs (98 to 101 atoms): 165 to 350 s each on 16 vCPUs (AMD EPYC).", "r²SCAN optical spectrum in VASP, 4 runs (98 to 101 atoms): 1,320 to 1,460 s each on 16 vCPUs (AMD EPYC, Intel Xeon)."]}